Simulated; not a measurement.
{"formula": "AuBe", "space_group": "P2_13", "property": "Seebeck coefficient against doping and temperature", "of": {"carriers": "holes"}, "method": {"name": "Boltzmann equation at a constant relaxation time, on r²SCAN's bands with spin–orbit coupling", "program": "The DFT code and BoltzTraP2 26.3.1", "known_error": "In our tests on six undoped semimetals at 300 K, it had the wrong sign in four, and missed the measured coefficients by 9 to 177 μV/K. In later tests with the DFT code on ScAs and WSi₂, whose bands overlap by over 1 eV, it had the right signs, and missed their small coefficients by up to 7 μV/K. Our only test on a doped crystal whose bands overlap by over 0.1 eV in r²SCAN was Cu₃SbSe₄, which is really a semiconductor, and there it missed measured coefficients by up to 340 μV/K."}, "notes": ["Each mass is that of one parabolic band with as many holes and the same conductivity or Seebeck coefficient. Those are of the holes alone, and count the undoped crystal's own among them.", "While one sign of carrier conducts, the coefficient depends on how the relaxation time changes with energy, and not on its length. The second set of values has scattering in proportion to the density of states, which in doped crystals missed measurements by more, nearly always falling short, and sometimes had the wrong sign. Among undoped semimetals it had the measured sign in CoSi, NbP, NbAs, TaAs and ScAs, but on r²SCAN's bands not in Fe₂VAl.", "Doping only moves the Fermi level in the static crystal's bands, which is crude at 10²¹ per cm³. Phonon drag and polarons are left out, and whether the crystal can be so doped or so heated isn't calculated."], "caution": "Some of these results are doubtful; see the notes after them.", "values": {"seebeck_coefficient_microvolt_per_K": null}, "structure": {"cell": {"a": 4.687}, "sites": [["Au", "4a", 0.0956, 0.0956, 0.0956], ["Be", "4a", 0.4039, 0.4039, 0.4039]], "relaxed_in": "r²SCAN", "starting_structure": "a measured one from the Crystallography Open Database"}, "ground_state": {"method": "r²SCAN", "program": "dft", "energy_above_hull_meV_per_atom": 0, "magnetic_order": "none"}, "notes_on_the_results": {"notes": ["The interpolation misses further points by about 14 meV, which is more than our check allows. So the figures are only a guide, and aren't counted as this crystal's values.", "The undoped crystal's own electrons and holes change the coefficient by 10 μV/K or more up to 10²¹ per cm³ at 300 K, up to 10²¹ at 600 K and up to 10²¹ at 900 K, and the second set's often at heavier doping and lower temperature too. Those values hang on the overlap, and on giving electrons and holes the same relaxation time. r²SCAN can close a real gap.", "The bands have an overlap of 1.98 eV, against an overlap of 2.17 eV without spin–orbit coupling. A narrow gap or an overlap can change much with the method, and these results with it.", "Within 0.3 eV of their top, the valence bands have maxima at a point near k = (0.21, 0, 0.13) (12 valleys, in one spin–orbit branch), at a point near k = (0.49, 0.45, 0) (6 valleys, in one spin–orbit branch, 0.01 eV lower), at M (3 valleys, shared by 3 bands of one spin, 0.02 eV lower) and at a point near k = (0.15, 0.15, 0.15) (8 valleys, in one spin–orbit branch, 0.22 eV lower). Here k is in the reciprocal axes of the conventional cell. Valleys with a barrier of under 15 meV between them count as one. Where the coupling parts the spins, a valley that is named for a point may lie beside it.", "BoltzTraP2 interpolated the bands from 720 k-points that symmetry leaves distinct, and misses further points in and around the overlap by about 14 meV.", "If the real crystal has a gap, even HSE06 may leave it too narrow or closed, since the structure was relaxed without one, which can move the bonds that set it.", "The undoped values hang on the overlap, and the coefficient above all on the assumption that electrons and holes have the same relaxation time. At 600 and 900 K the two sets disagree even in its sign, so the bands alone don't settle it.", "The highest power factor is sought among the dopings of 10¹⁷ to 10²¹ per cm³ that give the coefficient the carriers' own sign, and leave the Fermi level within 0.5 eV of the overlap. At 300 K it is still rising at one of those limits. At 300, 600 and 900 K its coefficient is under 100 μV/K in size, so the carriers' own conduction of heat would leave a poor thermoelectric.", "The remaining notes are on the crystal's structure and ground state.", "Learned potentials relaxed some other structures of this formula and put them higher, and DFT didn't calculate them, so one may still be lower."]}, "run_times": {"this_property": ["r²SCAN+SOC single point with band energies, 4 runs (8 atoms, 500 k-points): from 11 s (bands at 35 k-points) to 33 s (bands at 264 k-points) on 16 vCPUs (AMD EPYC), summing to 87 s.", "BoltzTraP2, band interpolation and Boltzmann transport (8 atoms, 14 bands, 720 irreducible k-points): 31 s on 4 vCPUs (Intel Xeon).", "BoltzTraP2, band interpolation and search for valleys (8 atoms, 14 bands, 720 irreducible k-points): 32 s on 4 vCPUs (Intel Xeon).", "Together these used 27 vCPU-minutes."]}}